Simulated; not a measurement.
{"formula": "LaNiRhGa2", "space_group": "P4/nmm", "property": "Bader charges", "method": {"name": "r²SCAN, with Bader's analysis of the density", "program": "our DFT code", "known_error": "In our tests on over 100 crystals, our DFT code's and VASP's mean charges of an element differed by 0.01 e in the median, and by about 0.3 e at most, in perchlorates, where our DFT code's match a calculation with all the electrons."}, "notes": ["Sites are numbered by element in the order of the structure's list, and are given only where an element's atoms differ by 0.05 e or more.", "A Bader charge is not an oxidation state: in a salt it's usually smaller, and in an alloy it also counts how the atoms share the space.", "Our own script averages the atoms' charges, and gives any maximum of the density on a bond between two like atoms of a non-metal or metalloid to those atoms.", "Electrons between the atoms, as in an electride, count as an atom's unless the density has a maximum there."], "structure": {"origin_choice": 2, "cell": {"a": 4.283, "c": 9.916}, "sites": [["La", "2c", 0.25, 0.25, 0.2381], ["Ni", "2a", 0.75, 0.25, 0], ["Rh", "2c", 0.25, 0.25, 0.6344], ["Ga", "2b", 0.75, 0.25, 0.5], ["Ga", "2c", 0.25, 0.25, 0.8909]], "relaxed_in": "r²SCAN", "starting_structure": "a calculated one from the Open Quantum Materials Database"}, "values": {"mean_charges_e": {"La": 1.57, "Ni": -0.53, "Rh": -1.17, "Ga": 0.06}, "charges_of_unlike_sites_e": {"Ga1": 0.24, "Ga2": -0.11}, "mean_basin_volumes_Å3": {"La": 21.3, "Ni": 15.6, "Rh": 22.5, "Ga": 15.8}}, "ground_state": {"method": "r²SCAN", "program": "our DFT code", "energy_above_hull_meV_per_atom": 42, "magnetic_order": "none"}, "notes_on_the_results": {"notes": ["The remaining notes are on the crystal's structure and ground state.", "The crystal lies 42 meV per atom above another structure of this formula, one from OQMD in space group P4/nmm too but with its atoms arranged differently."]}, "run_times": {"this_property": ["Our DFT code, r²SCAN single point with Bader charges (10 atoms, 486 k-points): 39 s on 4 vCPUs (Intel Xeon)."]}}